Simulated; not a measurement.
{"formula": "GeSe", "space_group": "Pnma", "property": "a dopant's or impurity's charge states, levels and formation energy", "of": {"defect": "Ga on Ge's site"}, "series": ["Guests on Ge's site in GeSe (Pnma)", "Ga on Ge's site in different crystals"], "results": {"r²SCAN+rVV10": {"method": {"name": "r²SCAN+rVV10 supercell at one k-point, searched from several starting structures in PBEsol, corrected for its size, and set against HSE06's band edges, with the energies of the states that are stable or nearly so from a larger supercell of 96 atoms at four k-points", "program": "VASP 6.6.1 for the supercells and the alignment of the band edges, and our DFT code for the host's permittivities, gap in HSE06 and competing phases, with our own scripts for the search, the relaxations and the size correction", "known_error": "As it's run here, 23 levels of single acceptors were 0.20 eV from measured ones on average, or 48% of their mean depth, and mostly too deep. It gave no value for 1 more, which may be the harder ones. The tests of the method as it's run here weren't blind: the calculation, and our rules for which values count, were refined after results on those cases had been seen, though nothing was fitted to them. With earlier builds and no larger supercell, a blind test missed our pass mark on 15 acceptors, whose depths were 0.20 eV from measured ones on average (75% of the mean depth), and mostly too large. Formation energies were checked only for 8 interstitial 3d metals in Si, and were 0.43 eV (16%) from measured ones on average, and mostly too low.", "formation_energies": "They are VASP's, all raised by 0.01 eV, which is our DFT code's difference from it on single points at a charge of −1, each with its own elements. That is because VASP's PAW files here are lighter."}, "values": {"host_band_gap_in_HSE06_eV": 1.36, "stable_charges": [1, 0, -1], "transition_levels": [{"charges": "+1/0", "above_valence_band_eV": 0.31, "below_conduction_band_eV": 1.05}, {"charges": "0/-1", "above_valence_band_eV": 0.45, "below_conduction_band_eV": 0.91}], "formation_energy_with_fermi_level_at_valence_band_top_eV": {"+1": 0.83, "0": 1.14, "-1": 1.59}, "formation_energy_with_fermi_level_in_mid_gap_eV": 0.91, "growth_for_these_energies": {"favours_the_defect": "most", "chemical_potentials_from_elements_at_0_K_eV": {"Ga": -1.06, "Ge": 0.0}, "in_equilibrium_with": ["the phases into which the crystal would decompose, in its place", "elemental Ge", "solid GeSe₂ from the Materials Project", "solid Ga₂Se₃ from the Materials Project"]}, "unpaired_electrons": {"+1": 0, "0": 1, "-1": 0}, "capture_of_a_carrier": {"check_of_the_relaxation_energy": {"method": "r²SCAN+rVV10 in VASP, on its own structures, corrected for each cell's size", "in_the_first_supercell_at_one_k_point_eV": 0.34, "in_96_atoms_with_four_k_points_eV": 0.43}, "charge_before": 0, "captures": "electron", "zero_phonon_line_eV": 0.91, "relaxation_energy_eV": 0.34, "mean_phonon_energy_meV": 21, "huang_rhys_factor": 16.1, "classical_barrier_to_nonradiative_capture_eV": 0.24, "emission_peak_if_radiative_eV": 0.57, "emission_width_at_300_K_eV": 0.32}}, "bader_charges": {"method": "Bader's partition of r²SCAN+rVV10's density in our DFT code, on VASP's structures and spins, in units of e. They are usually much smaller than formal charges.", "by_the_cell's_charge": {"+1": {"guest": 1.02, "atom_that_it_replaces": 0.69, "nearest_neighbours": [{"element": "Se", "count": 3, "mean_charge": -0.66, "in_the_perfect_crystal": -0.69}]}, "0": {"guest": 0.75, "atom_that_it_replaces": 0.69, "nearest_neighbours": [{"element": "Se", "count": 3, "mean_charge": -0.71, "in_the_perfect_crystal": -0.69}]}, "−1": {"guest": 0.55, "atom_that_it_replaces": 0.69, "nearest_neighbours": [{"element": "Ge", "count": 2, "mean_charge": 0.65, "in_the_perfect_crystal": 0.69}, {"element": "Se", "count": 3, "mean_charge": -0.75, "in_the_perfect_crystal": -0.69}]}}}, "second_code": {"method": "Our DFT code repeated the stable states in r²SCAN+rVV10 as single points on VASP's structures and spins, with its own PAW files and its own energies of the elements. It then searched each for a lower electronic state, with the spin free and the atoms held. The structures, the band edges, any change in a larger supercell and any hydrogen-like estimate are taken from the first calculation, so those aren't checked.", "levels_above_valence_band": {"(+1/0)": {"VASP_eV": 0.31, "dft_eV": 0.32, "difference_as_percent_of_the_gap": 0.6}, "(0/−1)": {"VASP_eV": 0.45, "dft_eV": 0.47, "difference_as_percent_of_the_gap": 1.4}}, "formation_energy_from_the_elements_in_mid_gap": {"VASP_eV": -0.17, "dft_eV": -0.15, "difference_as_percent": 9.6}, "search_by_charge": {"+1": "It found no state more than 0.05 eV lower.", "0": "It found no state more than 0.05 eV lower.", "−1": "It found no state more than 0.05 eV lower."}}}, "HSE06": {"method": {"name": "HSE06 supercell at one k-point, with the atoms relaxed from where r²SCAN+rVV10 left them after a search in PBEsol, and corrected for its size, with r²SCAN+rVV10's changes of energy in a larger supercell of 96 atoms at four k-points", "program": "Our DFT code, after the semilocal runs in VASP 6.6.1, with our own scripts for the search, the relaxations and the size correction", "known_error": "As it's run here, 22 levels of single acceptors were 0.12 eV from measured ones on average, or 29% of their mean depth. It gave no value for 2 more, which may be the harder ones. The tests of the method as it's run here weren't blind: the calculation, and our rules for which values count, were refined after results on those cases had been seen, though nothing was fitted to them."}, "values": {"host_band_gap_eV": 1.37, "stable_charges": [1, 0, -1], "transition_levels": [{"charges": "+1/0", "above_valence_band_eV": 0.46, "below_conduction_band_eV": 0.9}, {"charges": "0/-1", "above_valence_band_eV": 0.49, "below_conduction_band_eV": 0.88}], "capture_of_a_carrier": {"check_of_the_relaxation_energy": {"method": "r²SCAN+rVV10 in VASP, on its own structures, corrected for each cell's size", "in_the_first_supercell_at_one_k_point_eV": 0.34, "in_96_atoms_with_four_k_points_eV": 0.43}, "charge_before": 0, "captures": "electron", "zero_phonon_line_eV": 0.88, "relaxation_energy_eV": 0.38, "mean_phonon_energy_meV": 20, "huang_rhys_factor": 18.4, "classical_barrier_to_nonradiative_capture_eV": 0.17, "emission_peak_if_radiative_eV": 0.5, "emission_width_at_300_K_eV": 0.34}}}, "DD-RSH-CAM": {"method": {"name": "DD-RSH-CAM supercell at one k-point, with the atoms relaxed from where r²SCAN+rVV10 left them after a search in PBEsol, and corrected for its size, with r²SCAN+rVV10's changes of energy in a larger supercell of 96 atoms at four k-points", "program": "Our DFT code, after the semilocal runs in VASP 6.6.1, with our own scripts for the search, the relaxations and the size correction", "known_error": "As it's run here, 20 levels of single acceptors were 0.53 eV from measured ones on average, or 122% of their mean depth, and mostly too deep. We count that as a miss. It gave no value for 4 more, which may be the harder ones. The tests of the method as it's run here weren't blind: the calculation, and our rules for which values count, were refined after results on those cases had been seen, though nothing was fitted to them."}, "values": {"host_band_gap_eV": 1.31, "stable_charges": [1, 0, -1], "transition_levels": [{"charges": "+1/0", "above_valence_band_eV": 0.42, "below_conduction_band_eV": 0.88}, {"charges": "0/-1", "above_valence_band_eV": 0.49, "below_conduction_band_eV": 0.82}], "capture_of_a_carrier": {"check_of_the_relaxation_energy": {"method": "r²SCAN+rVV10 in VASP, on its own structures, corrected for each cell's size", "in_the_first_supercell_at_one_k_point_eV": 0.34, "in_96_atoms_with_four_k_points_eV": 0.43}, "charge_before": 0, "captures": "electron", "zero_phonon_line_eV": 0.82, "relaxation_energy_eV": 0.31, "mean_phonon_energy_meV": 20, "huang_rhys_factor": 15.5, "classical_barrier_to_nonradiative_capture_eV": 0.21, "emission_peak_if_radiative_eV": 0.51, "emission_width_at_300_K_eV": 0.31}}}}, "formation_energy_from_the_elements_in_mid_gap": {"about": "The guest comes from its element at 0 K, and any atom that it replaces returns to its own, so no compound limits their chemical potentials. The Fermi level is in the middle of HSE06's gap, and each method has its own lowest charge there. The elements have r²SCAN's structures and magnetic orders in each method, but for weak moments and moves worth under 0.05 eV, and any change that r²SCAN found in a larger supercell is added in each. Unless it's noted otherwise, the r²SCAN and rev-vdW-DF2 values are VASP's, shifted by our DFT code's difference from it on single points in r²SCAN. The HSE06 value comes from the same code and supercells as its levels, with no dispersion forces. The rev-vdW-DF2 value comes from single points in VASP on r²SCAN's structures and spins, at each charge within 0.5 eV of the lowest in r²SCAN. HSE06's and rev-vdW-DF2's formation energies haven't been checked against measurements.", "r²SCAN+rVV10": {"program": "VASP, shifted towards our DFT code", "charge": -1, "energy_eV": -0.15}, "HSE06": {"program": "our DFT code", "charge": -1, "energy_eV": -0.14, "by_charge_with_fermi_level_at_valence_band_top_eV": {"+1": -0.4, "0": 0.06, "−1": 0.55}}, "rev-vdW-DF2": {"program": "VASP, shifted towards our DFT code", "charge": -1, "energy_eV": -0.06}, "agreement": {"on_the_sign": "too near zero to tell", "spread_eV": 0.09, "spread_as_percent_of_the_mean_size": 77}}, "explaining_quantities": {"about": "These are for the first supercell, and the charges that came out stable, except those whose energy is only an estimate. Each functional relaxes from the last one's structure, and stops once it's predicted to gain under 8 meV more (16 in r²SCAN, after its first step), so distances may be a few hundredths of an Å off its own minimum, or still the last one's. One k-point can split bonds that should be equal, by as much as 6% for a soft centre in a narrow gap, and so a splitting of that size doesn't show a real distortion. A guest's move off its site may be false too. Orbitals are Kohn–Sham ones at the supercell's one k-point, which misses the band edges, and count from that functional's own valence-band top with no correction for the cell's charge, so they aren't transition levels. The nearest atoms needn't all be bonded.", "host_band_edges_on_r²SCAN+rVV10's_structure_with_the_mean_potentials_aligned": {"r²SCAN+rVV10": {"valence_band_top_eV": 0.0, "conduction_band_bottom_eV": 1.02}, "HSE06": {"valence_band_top_eV": -0.15, "conduction_band_bottom_eV": 1.21}}, "host_static_permittivity_in_r²SCAN_principal_values": [16.9, 17.6, 22.3], "r²SCAN+rVV10": {"moments_and_shares": "within VASP's atomic spheres", "nearest_atoms_of_the_replaced_atom_Å": {"Se": [2.55, 2.56]}, "by_charge": {"+1": {"guest_off_its_site_Å": 0.89, "largest_move_of_a_host_atom_Å": 0.33, "the_cell's_moment_μB": 0, "highest_filled_orbital": {"eV": -0.22, "percent_on_the_guest": 0}, "lowest_empty_orbital": {"eV": 1.05, "percent_on_the_guest": 33}}, "0": {"guest_off_its_site_Å": 0.18, "largest_move_of_a_host_atom_Å": 0.17, "the_cell's_moment_μB": 1, "moment_on_the_guest_μB": 0.23, "highest_filled_orbital": {"eV": -0.01, "percent_on_the_guest": 19}, "lowest_empty_orbital": {"eV": 0.52, "percent_on_the_guest": 31}}, "-1": {"nearest_atoms_Å": {"Se": [2.7, 3.3], "Ge": [2.98, 3.04]}, "guest_off_its_site_Å": 0.35, "largest_move_of_a_host_atom_Å": 0.2, "the_cell's_moment_μB": 0, "highest_filled_orbital": {"eV": 0.04, "percent_on_the_guest": 17}, "lowest_empty_orbital": {"eV": 1.41, "percent_on_the_guest": 1}}}}, "HSE06": {"moments_and_shares": "Hirshfeld's and Voronoi's, in our DFT code", "nearest_atoms_of_the_replaced_atom_Å": {"Se": [2.55, 2.56]}, "by_charge": {"+1": {"guest_off_its_site_Å": 0.92, "largest_move_of_a_host_atom_Å": 0.34, "the_cell's_moment_μB": 0, "highest_filled_orbital": {"eV": -0.23, "percent_on_the_guest": 0}, "lowest_empty_orbital": {"eV": 1.49, "percent_on_the_guest": 31}}, "0": {"guest_off_its_site_Å": 0.14, "largest_move_of_a_host_atom_Å": 0.11, "the_cell's_moment_μB": 1, "moment_on_the_guest_μB": 0.35, "highest_filled_orbital": {"eV": 0.0, "percent_on_the_guest": 20}, "lowest_empty_orbital": {"eV": 0.89, "percent_on_the_guest": 31}}, "-1": {"nearest_atoms_Å": {"Se": [2.7, 2.71, 3.32], "Ge": [3.06, 3.1]}, "guest_off_its_site_Å": 0.33, "largest_move_of_a_host_atom_Å": 0.16, "the_cell's_moment_μB": 0, "highest_filled_orbital": {"eV": 0.07, "percent_on_the_guest": 18}, "lowest_empty_orbital": {"eV": 1.77, "percent_on_the_guest": 1}}}}, "DD-RSH-CAM": {"moments_and_shares": "Hirshfeld's and Voronoi's, in our DFT code", "nearest_atoms_of_the_replaced_atom_Å": {"Se": [2.55, 2.56]}, "by_charge": {"+1": {"nearest_atoms_Å": {"Se": [2.36, 2.36]}, "guest_off_its_site_Å": 0.9, "largest_move_of_a_host_atom_Å": 0.35, "the_cell's_moment_μB": 0, "highest_filled_orbital": {"eV": -0.2, "percent_on_the_guest": 0}, "lowest_empty_orbital": {"eV": 1.4, "percent_on_the_guest": 32}}, "0": {"nearest_atoms_Å": {"Se": [2.56]}, "guest_off_its_site_Å": 0.15, "largest_move_of_a_host_atom_Å": 0.13, "the_cell's_moment_μB": 1, "moment_on_the_guest_μB": 0.32, "highest_filled_orbital": {"eV": 0.04, "percent_on_the_guest": 20}, "lowest_empty_orbital": {"eV": 0.82, "percent_on_the_guest": 28}}, "-1": {"nearest_atoms_Å": {"Se": [2.7, 2.7, 3.29], "Ge": [3.03, 3.07]}, "guest_off_its_site_Å": 0.34, "largest_move_of_a_host_atom_Å": 0.18, "the_cell's_moment_μB": 0, "highest_filled_orbital": {"eV": 0.09, "percent_on_the_guest": 18}, "lowest_empty_orbital": {"eV": 1.71, "percent_on_the_guest": 1}}}}}, "structure": {"host": {"relaxed_in": "r²SCAN+rVV10", "relaxed_by": "our DFT code", "cell": {"a": 10.967, "b": 3.797, "c": 4.549}, "sites": [["Ge", "4c", 0.1245, 0.25, 0.1161], ["Se", "4c", 0.3517, 0.25, 0.9891]], "starting_structure": "a measured one from the Crystallography Open Database"}, "defect_in_r²SCAN+rVV10": {"supercell_vectors_Å": [[0.0, -3.797, -9.098], [0.0, -11.391, 0.0], [-10.967, 0.0, -4.549]], "the_16_nearest_atoms_from_the_guest_by_charge_Å": {"+1": [["Se", 1.96, 0.02, -1.24], ["Se", -0.42, 1.96, 1.19], ["Se", -0.45, -1.95, 1.21], ["Ge", 2.12, 1.97, 1.98], ["Ge", 2.14, -1.92, 2.02], ["Se", -0.5, 1.86, -3.21], ["Se", -0.46, -1.88, -3.22], ["Se", 1.6, 0.03, 3.59], ["Ge", -0.7, -3.83, -0.57], ["Ge", -0.68, 3.83, -0.58], ["Se", -3.8, -0.06, 1.34], ["Ge", 2.06, -1.98, -2.88], ["Ge", 2.04, 2.03, -2.87], ["Ge", -3.49, 1.85, -1.42], ["Ge", -3.52, -1.96, -1.41], ["Se", 1.77, -3.77, -1.08]], "0": [["Se", 0.37, 1.94, 1.57], ["Se", 0.38, -1.94, 1.57], ["Se", 2.42, 0.02, -0.76], ["Ge", -2.49, 1.77, -1.16], ["Ge", -2.45, -1.9, -1.17], ["Se", -2.91, -0.06, 1.76], ["Se", 0.45, 1.91, -3.01], ["Se", 0.46, -1.91, -3.04], ["Ge", 0.09, -3.8, -0.14], ["Ge", 0.1, 3.8, -0.14], ["Ge", 2.89, -1.87, 2.12], ["Ge", 2.88, 1.92, 2.11], ["Se", -2.89, -0.07, -2.87], ["Ge", 2.91, -1.86, -2.39], ["Ge", 2.91, 1.92, -2.39], ["Ge", 0.12, -0.01, 4.39]], "-1": [["Se", 0.65, -1.92, 1.76], ["Se", 0.65, 1.93, 1.76], ["Se", 2.64, 0.01, -0.56], ["Ge", -2.15, 1.79, -1.03], ["Ge", -2.13, -1.91, -1.03], ["Se", -2.65, -0.08, 1.96], ["Se", 0.69, 1.9, -2.89], ["Se", 0.68, -1.92, -2.89], ["Se", -2.61, -0.07, -2.71], ["Ge", 0.33, -3.79, 0.1], ["Ge", 0.33, 3.79, 0.11], ["Ge", 3.14, -1.84, -2.18], ["Ge", 3.14, 1.89, -2.19], ["Ge", 3.12, -1.87, 2.27], ["Ge", 3.11, 1.93, 2.29], ["Ge", 0.38, -0.01, 4.53]]}}}, "notes": {"on all the methods": ["Charges from +1 to −1 were calculated, in a supercell of 48 atoms whose images lie 9.9 Å apart. There, at one mean-value k-point, away from Γ, VASP relaxed 36 defect structures with PBEsol, and then, with r²SCAN+rVV10, the best at each charge that the defect held. A relaxation stops, often at its first step in the second functional, once it is predicted to gain under 4 meV more in the first or 8 meV in the second (16 after its first step), and that gain is counted. One that runs out of steps may have up to 50 meV left. The size correction (after Kumagai and Oba) uses a static permittivity of 17 to 22 by axis. Of the structures in PBEsol, 20 began from random distortions, at charges of +1, 0 and −1. Where PBEsol left other forms near the best there, the lowest few were relaxed in r²SCAN+rVV10 too. Last, three in PBEsol began from the best structure of a nearby charge. That stage found no clearly lower state that is counted. Since the first supercell's size can decide between close structures, four more of them, at charges of +1 and 0, were relaxed in r²SCAN+rVV10 in a larger one too. No clearly lower state came of that.", "Only the nearest neighbours are listed, so longer bonds may be left out.", "Every value leaves out spin–orbit coupling, which in r²SCAN+rVV10 narrows the host's gap by 0.02 eV (2%).", "The host was relaxed with its symmetry kept. On a coarser k-mesh that both codes took, VASP's gap with the supercell's PAW files differs from our DFT code's in HSE06 by −0.004 eV (−0.3%), and in DD-RSH-CAM by +0.037 eV (+2.8%).", "DD-RSH-CAM's share of exact exchange comes from the electronic permittivity in r²SCAN, and wasn't made self-consistent. Fitted to the screening in the random-phase approximation on r²SCAN's bands, its inverse range is 1.23 Å⁻¹.", "The search can still miss a lower structure. In 91 settled defects of a random sample, twelve further random starting structures at each charge that they held lowered the least energy at some Fermi level by over 0.1 eV in 11, in r²SCAN's first supercell. The median of those falls was 0.4 eV (17% of the gap), and the largest 1.9 eV. Counting unstable charges too, 27 of 424 states fell by over 0.1 eV. This record's values include no such further random structures.", "To scale any error here, 0.1 eV is 7.4% of this crystal's gap in HSE06. The tests and other runs of ours that the methods' notes cite mostly used earlier builds of the programs."], "on r²SCAN+rVV10": ["Aligned by the mean electrostatic potential, HSE06's valence-band top lies 0.15 eV below r²SCAN+rVV10's, and its conduction-band bottom 0.19 eV above r²SCAN+rVV10's, whose gap is 1.02 eV with the supercell's settings. Unless it is said below, a deep level stays put while those edges move, so its depth changes by that edge's shift.", "With r²SCAN+rVV10, VASP also relaxed the states that are stable or nearly so in a larger supercell, of 96 atoms whose images lie 14.2 Å apart, and corrected them likewise. That changed their energies by +0.02 eV at +1, +0.02 eV at 0 and +0.02 eV at −1. In that cell they and the perfect crystal were last relaxed with four k-points in place of one, which by itself changed their energies by up to 0.02 eV. The results include those changes, while the structures and the relaxation that follows a capture are the first cell's. Any other charge takes the change of the nearest one that was repeated. Counting from the valence-band top, the first cell alone gave (+1/0) at 0.31 eV; (0/−1) at 0.45 eV.", "These energies put the crystal 12 meV per atom above its competing phases of other formulas, which is within the functional's error, so it is taken as level with them, which narrows the chemical potentials' range or fixes them.", "At a charge of 0 the defect can capture an electron from the conduction-band bottom, which frees 0.91 eV. The atoms then move, by 4.4 amu^½ Å in mass-weighted distance, and give 0.34 eV to phonons, so the emission peaks at 0.57 eV. Of that relaxation, 0.05 eV is the correction for the cell's size, mostly for the ions' polarisation beyond it. The motion and its forces are only those within the cell. By the forces that set off that motion, the phonons' mean energy is 21 meV, and so the Huang–Rhys factor is 16. That makes the band 0.20 eV wide at half its height in the cold, and 0.32 eV at 300 K. The two states' parabolas cross 0.24 eV up, which is the classical barrier to capture without light. Any error in HSE06's gap passes into these energies. Stiff modes rule the phonons' mean energy, so the Huang–Rhys factor is a lower bound. In our tests of an earlier version of this method in GaN, emission peaks were 0.15 to 0.9 eV too low, or 4 to 26% of its gap.", "The charge 0 is stable by only 0.07 eV, which is within this method's error, so it may not be stable at all.", "The chemical potentials rest on energies at 0 K in r²SCAN+rVV10, by our DFT code, of the elements, the host and any competing phases, each relaxed within its symmetry and searched for lower magnetic states in small cells. Those phases were picked from lists of known and predicted crystals by earlier calculations and learned potentials' estimates, so one may have been missed. Unmeasured cells that seem to be only the host with a little of the guest weren't counted."], "on HSE06": ["Our DFT code then relaxed the perfect cell and three of the defect's structures in HSE06, on the same lattice but without dispersion forces. The perfect cell's atoms moved by up to 0.02 Å, which gained 0.01 eV, and the defect's structures were given the same moves beforehand. The valence-band top and the gap of 1.37 eV are HSE06's by our DFT code for the crystal's own cell, whose atoms were relaxed likewise, but on a k-mesh and with its symmetry kept. That widened the gap by 0.01 eV.", "At each structure's end our DFT code searched for a lower electronic state, with the net spin free. The atoms were held in that search, so it can miss a state that is lower only once they have moved. For the states that count it found none more than 0.03 eV lower.", "With r²SCAN+rVV10, VASP also relaxed the states that are stable or nearly so in a larger supercell, of 96 atoms whose images lie 14.2 Å apart, and corrected them likewise. That changed their energies by +0.02 eV at +1, +0.02 eV at 0 and +0.02 eV at −1. In that cell they and the perfect crystal were last relaxed with four k-points in place of one, which by itself changed their energies by up to 0.02 eV. HSE06 wasn't run in that cell, and its energies at those charges are given the same changes. Any other charge takes the change of the nearest one that was repeated.", "As the Fermi level rises through the gap, the defect's charge goes from +1 to 0, then −1. (+1/0) lies 0.46 eV above the valence-band top and 0.90 eV below the conduction-band bottom. (0/−1) lies 0.49 eV above the valence-band top and 0.88 eV below the conduction-band bottom.", "Counting from the valence-band top, the study from r²SCAN+rVV10's energies, in HSE06's gap of 1.36 eV on r²SCAN's structure, has (+1/0) at 0.31 eV; (0/−1) at 0.45 eV.", "At a charge of −1, it has 3 Se at 2.70 Å and 2 Ge at 3.06 to 3.10 Å, where Ge had 3 Se at 2.55 Å, and lies 0.3 Å off the site.", "The defect's own relaxation in HSE06 gained 0.03 eV at +1, 0.03 eV at 0 and 0.03 eV at −1.", "At a charge of 0 the defect can capture an electron from the conduction-band bottom, which frees 0.88 eV. The atoms then move, by 4.3 amu^½ Å in mass-weighted distance, and give 0.38 eV to phonons, so the emission peaks at 0.50 eV. Of that relaxation, 0.05 eV is the correction for the cell's size, mostly for the ions' polarisation beyond it. The motion and its forces are only those within the cell. By the forces that set off that motion, the phonons' mean energy is 20 meV, and so the Huang–Rhys factor is 18. That makes the band 0.21 eV wide at half its height in the cold, and 0.34 eV at 300 K. The two states' parabolas cross 0.17 eV up, which is the classical barrier to capture without light. Any error in HSE06's gap passes into these energies. Stiff modes rule the phonons' mean energy, so the Huang–Rhys factor is a lower bound. This hybrid's light, as it's calculated here, wasn't checked against measurement.", "The charge 0 is stable by only 0.01 eV, which is within this method's error, so it may not be stable at all."], "on DD-RSH-CAM": ["Our DFT code then relaxed the perfect cell and three of the defect's structures in DD-RSH-CAM, on the same lattice but without dispersion forces. The perfect cell's atoms moved by up to 0.02 Å, which gained 0.01 eV, and the defect's structures were given the same moves beforehand. The valence-band top and the gap of 1.31 eV are DD-RSH-CAM's by our DFT code for the crystal's own cell, whose atoms were relaxed likewise, but on a k-mesh and with its symmetry kept. That hardly changed the gap. DD-RSH-CAM's share of exact exchange falls from 100% at short range to 8% at long range, which is the inverse of the crystal's electronic permittivity, and is half way between at 0.4 Å.", "At each structure's end our DFT code searched for a lower electronic state, with the net spin free. The atoms were held in that search, so it can miss a state that is lower only once they have moved. For the states that count it found none more than 0.03 eV lower.", "With r²SCAN+rVV10, VASP also relaxed the states that are stable or nearly so in a larger supercell, of 96 atoms whose images lie 14.2 Å apart, and corrected them likewise. That changed their energies by +0.02 eV at +1, +0.02 eV at 0 and +0.02 eV at −1. In that cell they and the perfect crystal were last relaxed with four k-points in place of one, which by itself changed their energies by up to 0.02 eV. DD-RSH-CAM wasn't run in that cell, and its energies at those charges are given the same changes. Any other charge takes the change of the nearest one that was repeated.", "As the Fermi level rises through the gap, the defect's charge goes from +1 to 0, then −1. (+1/0) lies 0.42 eV above the valence-band top and 0.88 eV below the conduction-band bottom. (0/−1) lies 0.49 eV above the valence-band top and 0.82 eV below the conduction-band bottom.", "Counting from the valence-band top, the study from r²SCAN+rVV10's energies, in HSE06's gap of 1.4 eV, has (+1/0) at 0.31 eV; (0/−1) at 0.45 eV. That puts (+1/0) 1.04 eV and (0/−1) 0.91 eV below HSE06's conduction-band bottom.", "At a charge of −1, it has 3 Se at 2.70 Å and 2 Ge at 3.03 to 3.07 Å, where Ge had 3 Se at 2.56 Å, and lies 0.3 Å off the site. At a charge of +1, it has 3 Se at 2.36 Å, where Ge had 3 Se at 2.56 Å, and lies 0.9 Å off the site.", "The defect's own relaxation in DD-RSH-CAM gained 0.03 eV at +1, 0.02 eV at 0 and 0.03 eV at −1.", "At a charge of 0 the defect can capture an electron from the conduction-band bottom, which frees 0.82 eV. The atoms then move, by 4.3 amu^½ Å in mass-weighted distance, and give 0.31 eV to phonons, so the emission peaks at 0.51 eV. Of that relaxation, 0.05 eV is the correction for the cell's size, mostly for the ions' polarisation beyond it. The motion and its forces are only those within the cell. By the forces that set off that motion, the phonons' mean energy is 20 meV, and so the Huang–Rhys factor is 15. That makes the band 0.19 eV wide at half its height in the cold, and 0.31 eV at 300 K. The two states' parabolas cross 0.21 eV up, which is the classical barrier to capture without light. Any error in DD-RSH-CAM's gap passes into these energies. Stiff modes rule the phonons' mean energy, so the Huang–Rhys factor is a lower bound. This hybrid's light, as it's calculated here, wasn't checked against measurement.", "The charge 0 is stable by only 0.04 eV, which is within this method's error, so it may not be stable at all."]}, "run_times": ["HSE06 single point, with a search for lower states, in our DFT code, 2 runs (48 atoms): 93 to 418 s each on 8 vCPUs (Intel Xeon).", "HSE06 relaxation, with a search for lower states, in our DFT code, 4 runs (48 atoms): 199 to 779 s each on 8 vCPUs (AMD EPYC, Intel Xeon).", "HSE06 band edges of the host in our DFT code (8 atoms): 8 s on 16 vCPUs (AMD EPYC).", "HSE06 relaxation of the host's own cell in our DFT code (8 atoms): 38 s on 8 vCPUs (Intel Xeon).", "HSE06 band edges of the host in our DFT code (8 atoms): 20 s on 8 vCPUs (AMD EPYC).", "DD-RSH-CAM single point, with a search for lower states, in our DFT code, 2 runs (48 atoms): 120 to 544 s each on 8 vCPUs (Intel Xeon).", "DD-RSH-CAM relaxation, with a search for lower states, in our DFT code, 4 runs (48 atoms): 152 to 1,015 s each on 8 vCPUs (AMD EPYC, Intel Xeon).", "DD-RSH-CAM band edges of the host in our DFT code (8 atoms): 10 s on 16 vCPUs (AMD EPYC).", "DD-RSH-CAM relaxation of the host's own cell in our DFT code (8 atoms): 96 s on 8 vCPUs (Intel Xeon).", "DD-RSH-CAM band edges of the host in our DFT code (8 atoms): 53 s on 8 vCPUs (Intel Xeon).", "HSE06 single point of a reference in our DFT code, 2 runs (2 to 4 atoms): 16 to 23 s each on 8 vCPUs (AMD EPYC).", "r²SCAN+rVV10 single point, with a search for lower states, in our DFT code, 4 runs (48 atoms): 37 to 137 s each on 8 vCPUs (AMD EPYC, Intel Xeon).", "r²SCAN+rVV10 single point of a reference in our DFT code, 2 runs (2 to 4 atoms): 3 to 4 s each on 8 vCPUs (AMD EPYC)."]}